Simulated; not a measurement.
{"formula": "Ti4Pd5Zn", "space_group": "P4/mmm", "property": "Bader charges", "method": {"name": "r²SCAN, with Bader's analysis of the density", "program": "our DFT code", "known_error": "In our tests on over 100 crystals, our DFT code's and VASP's mean charges of an element differed by 0.01 e in the median, and by about 0.3 e at most, in perchlorates, where our DFT code's match a calculation with all the electrons."}, "notes": ["Sites are numbered by element in the order of the structure's list, and are given only where an element's atoms differ by 0.05 e or more.", "A Bader charge is not an oxidation state: in a salt it's usually smaller, and in an alloy it also counts how the atoms share the space.", "Our own script averages the atoms' charges, and gives any maximum of the density on a bond between two like atoms of a non-metal or metalloid to those atoms.", "Electrons between the atoms, as in an electride, count as an atom's unless the density has a maximum there.", "The remaining notes are on the crystal's structure and ground state.", "r²SCAN can give a metal moments that are too large, or that the real one lacks, and can choose the wrong order."], "caution": "The crystal's structure or ground state is in some doubt; see the notes after the results.", "structure": {"cell": {"a": 2.838, "c": 18.8}, "sites": [["Ti", "2g", 0, 0, 0.1023], ["Ti", "2g", 0, 0, 0.3071], ["Pd", "1c", 0.5, 0.5, 0], ["Pd", "2h", 0.5, 0.5, 0.2045], ["Pd", "2h", 0.5, 0.5, 0.4076], ["Zn", "1b", 0, 0, 0.5]], "relaxed_in": "r²SCAN", "starting_structure": "a calculated one from the Alexandria database"}, "values": {"mean_charges_e": {"Ti": 1.28, "Pd": -1.1, "Zn": 0.4}, "charges_of_unlike_sites_e": {"Pd1": -1.26, "Pd2": -1.26, "Pd3": -0.86}, "mean_basin_volumes_Å3": {"Ti": 10.7, "Pd": 19.4, "Zn": 11.5}}, "ground_state": {"method": "r²SCAN", "program": "our DFT code", "energy_above_hull_meV_per_atom": 27, "magnetic_order": "antiferromagnetic", "kind_of_order_is_decided_in_this_method": false}, "notes_on_the_results": {"notes": ["The remaining notes are on the crystal's structure and ground state.", "The magnetic order is undecided, since the lowest states are too close to rank with confidence."]}, "run_times": {"this_property": ["Our DFT code, r²SCAN single point with Bader charges (10 atoms, 576 k-points, spin-polarised): 2.7 min on 4 vCPUs (AMD EPYC)."]}}